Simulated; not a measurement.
{"formula": "C8H8BrNO2", "space_group": "P2_1", "property": "band gap", "method": {"name": "HSE06, without phonons or spin–orbit coupling, but for the values that name the coupling", "program": "dft", "known_error": ""}, "notes": ["HSE06's band edges were sought on its k-mesh, at points where the ground state's bands lie at or near their edges, and where its own levels pointed to a narrower gap. So a place that symmetry doesn't fix is usually taken from those bands, and is only rough.", "Coordinates of k are in the reciprocal axes of the conventional cell."], "structure": {"cell": {"a": 3.81, "b": 9.114, "c": 11.764, "beta": 98.05}, "sites": [["C", "2a", 0.0077, 0, 0.205], ["C", "2a", 0.05, 0.082, 0.3062], ["C", "2a", 0.104, 0.0595, 0.1064], ["C", "2a", 0.1771, 0.2231, 0.3074], ["C", "2a", 0.2446, 0.2024, 0.1044], ["C", "2a", 0.2738, 0.286, 0.2072], ["C", "2a", 0.4077, 0.4364, 0.2101], ["C", "2a", 0.4998, 0.1562, 0.6853], ["H", "2a", 0.0662, -0.0033, 0.0275], ["H", "2a", 0.1025, 0.3904, 0.7969], ["H", "2a", 0.2085, 0.2867, 0.3857], ["H", "2a", 0.2139, 0.1574, 0.685], ["H", "2a", 0.3755, 0.1788, 0.9447], ["H", "2a", 0.3704, 0.7207, 0.2426], ["H", "2a", 0.4824, 0.3466, 0.0094], ["H", "2a", 0.4349, 0.6987, 0.3954], ["O", "2a", 0.3711, 0.508, 0.3073], ["O", "2a", 0.4597, 0.9954, 0.8675], ["N", "2a", 0.3318, 0.2551, 0.0038], ["Br", "2a", 0.0702, 0.4975, 0.5569]], "relaxed_in": "r²SCAN+rVV10", "starting_structure": "a measured one from the Crystallography Open Database"}, "values": {"band_gap_eV": 3.35, "gap_type": "indirect", "valence_top_at": "zone-boundary point k = (0.5, 0, 0)", "conduction_bottom_at": "near k = (0, 0.33, 0)", "least_direct_gap_eV": 3.57, "least_direct_gap_at": "Γ", "band_gap_with_spin_orbit_eV": 3.35}, "ground_state": {"method": "r²SCAN+rVV10", "program": "dft", "energy_above_hull_meV_per_atom": 258, "band_gap_eV": 2.6, "magnetic_order": "none"}, "notes_on_the_results": {"notes": ["Spin–orbit coupling doesn't change the gap in r²SCAN on this structure, and so is taken not to change HSE06's.", "The remaining notes are on the crystal's structure and ground state.", "Its volume ends 8% smaller than in the measured structure from which it began. The calculation leaves out thermal and zero-point expansion."]}, "run_times": {"this_property": ["HSE06 single point with band energies (40 atoms, 24 k-points, bands at 5 k-points): 43 s on 16 vCPUs (AMD EPYC).", "r²SCAN single point (40 atoms, 24 k-points): 16 s on 4 vCPUs (AMD EPYC).", "r²SCAN single point (40 atoms, 108 k-points): 15 s on 16 vCPUs (AMD EPYC).", "r²SCAN single point with band energies, 2 runs (40 atoms, 24 k-points): 11 s (bands at 25 k-points) and 24 s (bands at 88 k-points) on 16 vCPUs (AMD EPYC).", "r²SCAN+SOC single point with band energies (40 atoms, 24 k-points, with a search for the band edges over many further k-points): 1.8 min on 16 vCPUs (AMD EPYC).", "Together these used 55 vCPU-minutes.", "Of these, the runs added for a study of the band edges with spin–orbit coupling (methods run: r²SCAN, r²SCAN+SOC) used 43 vCPU-minutes.", "A calculation may also rest on runs that weren't added for it."]}}